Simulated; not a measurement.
{"formula": "BaSrZn2O2Se2", "space_group": "P3m1", "property": "lattice thermal conductivity", "of": {"temperature_K": 600}, "method": {"name": "the phonons' Boltzmann equation with three-phonon, four-phonon and isotope scattering, and wave-like tunnelling between branches, on forces from r²SCAN", "program": "The DFT code, phono3py 4.13 and FourPhonon 1.3, with our own scripts for the force constants", "known_error": "In our tests near 300 K, some in PBEsol, crystals that were too anharmonic for this method or had imaginary modes came out at 0.3 to 4 times the measured value."}, "notes": ["Ba and Sr are ordered here on sites with like surroundings, over which a real sample may mix them at random. The conductivity is the ordered model's. Scattering by disorder is left out, so the disordered alloy's may be several times lower, above all where it mixes unlike masses.", "An element's sites are numbered in the order in which the structure lists them.", "Wavevectors q are in the reciprocal axes of the conventional cell.", "The remaining notes are on the crystal's structure and ground state.", "The gap in r²SCAN is typically 20 to 30% too narrow, by our tests."], "caution": "Some of these results are doubtful; see the notes after them.", "structure": {"cell": {"a": 4.091, "c": 12.048}, "sites": [["Ba", "1a", 0, 0, 0], ["Sr", "1b", "1/3", "2/3", 0.4996], ["Zn", "1c", "2/3", "1/3", 0.2891], ["Zn", "1c", "2/3", "1/3", 0.7716], ["O", "1c", "2/3", "1/3", 0.4456], ["O", "1c", "2/3", "1/3", 0.9285], ["Se", "1a", 0, 0, 0.6974], ["Se", "1b", "1/3", "2/3", 0.2145]], "relaxed_in": "r²SCAN", "starting_structure": "a calculated one from the Open Quantum Materials Database"}, "values": {"conductivity_W_per_m_K": null}, "ground_state": {"method": "r²SCAN", "program": "dft", "energy_above_hull_meV_per_atom": 24, "magnetic_order": "none"}, "notes_on_the_results": {"notes": ["The conductivity isn't settled, since in displacements as large as thermal motion's at 600 K the cubic forces are 31.4% of the harmonic ones, and we trust force constants of the lattice at rest only up to 30%. Its phonons' widths are on average 4.2% of their frequencies. The fitted force constants give no imaginary phonon.", "The solution itself came to 1.72 W/(m K), as a mean over directions. That and the figures below may be far off, and count as no values. In our tests, crystals that were too anharmonic mostly came out at 0.4 to 0.9 times their measured conductivities, but CuI at 4 times. The force constants were fitted to the forces in 170 randomly displaced supercells, with Born charges found by perturbation theory with r²SCAN.", "By direction, the solution came to 2.04 W/(m K) in the plane of a and b, and 1.09 along c.", "The heat capacity is 1.85 MJ/(m³ K). In displacements as large as classical thermal motion's, the cubic forces are 31% of the harmonic ones. The strongest bonds set that figure, which says little of a loosely held atom. Over all the modes, most of which carry little heat, the phonons' widths are on average 4.2% of their frequencies, and would be 2.7% without four-phonon scattering. Four-phonon collisions make 17% of the scattering of those that carry the heat.", "Half of the heat is carried by phonons below 54 cm⁻¹, and nine tenths below 139, in a spectrum that reaches 599 and whose widest gap runs from 385 to 504. Half is carried by free paths of over 6.8 nm, in modes that hold 2.6% of the heat capacity. Half is carried by phonons that are faster than 2.0 km/s, and half by those that live longer than 4.0 ps. These medians follow whichever modes still carry the heat, so more scattering can raise them.", "By frequency, in steps of 50 cm⁻¹ from zero, the shares of the heat are 47, 31, 13, 1, 0, 0 and 2%, with 5% above 350. By branch, counted from the lowest at each wavevector, the first 6 carry 17, 19, 19, 6, 8 and 4%, and the other 18 together 27%.", "These are the 8 modes with the largest shares of the heat on this mesh of 1,445 wavevectors, each with its number of equivalent wavevectors, its frequency, speed and lifetime, and their joint share: branch 3 at q = (1/17, 0, 0), ×6, 24 cm⁻¹, 4.3 km/s, 26 ps, 5.3%; branch 1 at q = (1/17, 0, 0), ×6, 12 cm⁻¹, 2.2 km/s, 80 ps, 4.1%; branch 3 at q = (0, 0, 1/5), ×2, 22 cm⁻¹, 4.0 km/s, 30 ps, 1.9%; branch 2 at q = (0, 1/17, 1/5), ×6, 18 cm⁻¹, 2.3 km/s, 34 ps, 1.8%; branch 2 at q = (1/17, 0, 0), ×6, 13 cm⁻¹, 2.4 km/s, 28 ps, 1.8%; branch 1 at q = (1/17, 0, 1/5), ×6, 18 cm⁻¹, 2.2 km/s, 36 ps, 1.7%; branch 3 at q = (0, 1/17, 1/5), ×6, 33 cm⁻¹, 4.2 km/s, 9.1 ps, 1.6%; branch 3 at q = (1/17, 0, 1/5), ×6, 32 cm⁻¹, 4.0 km/s, 9.0 ps, 1.4%. The modes nearest Γ also stand for the longer waves that the mesh misses, so their shares, and those of the lowest frequencies, depend on the mesh. The four-phonon rates are sampled at random, so the lifetime and share of a mode that is scattered mostly that way can be far off.", "It would be 24% higher without four-phonon scattering, 1% higher with one isotope of each element, and 4% lower by relaxation times, which treat every collision as resisting the flow. Tunnelling between modes gives 8% of it, or 0.14 W/(m K), which is left out of the shares of the heat above. Our own correction for the longest sound waves, which phono3py's mesh samples poorly, gives 9% of the conductivity. In grains of 100 nm, whose walls scatter every phonon, it is 1.44 W/(m K), or 84% as much. That includes 0.14 W/(m K) of tunnelling, which was calculated again with the walls' scattering added to the modes' widths. Of the heat in those grains, tunnelling aside, half is carried below 64 cm⁻¹ and nine tenths below 149, and the lowest three branches carry 48%. With tunnelling, the conductivity within such a grain is 1.73 W/(m K) along a, 1.73 along b and 0.84 along c. Tunnelling isn't calculated again for the mean values without four-phonon scattering and with one isotope of each element, but is held at 0.14 W/(m K).", "By the fitted force constants, the lowest optical mode at Γ is 49 cm⁻¹, moving the atoms mostly perpendicular to c, with 28% of its kinetic energy on Zn (19% on Zn1), 25% on Se (17% on Se2), 25% on Ba and 16% on Sr; and the lowest mode of the waves that double the cell, at A, is 30 cm⁻¹, moving the atoms mostly perpendicular to c, with 48% of its kinetic energy on Ba, 24% on Se (23% on Se1) and 22% on Zn (21% on Zn2). Under 40 cm⁻¹ the fit can be off by tens of cm⁻¹, and can hide a weak instability. A mode can be low because its atoms are heavy, so these shares needn't show which atom is held most loosely.", "At 600 K its phonons are strongly damped. Heat then also shifts their frequencies, which is left out, and can change the value by a third or more.", "A separate calculation of its harmonic spectrum, by frozen waves, found no imaginary mode at its own wavevectors."]}, "run_times": {"this_property": ["Drawing of randomly displaced supercells: 1 s on 4 vCPUs (AMD EPYC).", "r²SCAN single point, 172 runs: from 8 s (24 atoms, 4 k-points) to 29 s (32 atoms, 6 k-points) on 4 vCPUs (AMD EPYC), summing to 41 min.", "r²SCAN single point, 2 runs (40 atoms, 10 k-points): 11 to 12 s each on 16 vCPUs (AMD EPYC).", "r²SCAN DFPT permittivity and Born charges with their ground state (8 atoms, 144 k-points, further k-points of its own for the field's response): 32 s on 16 vCPUs (AMD EPYC).", "phono3py and FourPhonon, phonon Boltzmann transport with three-phonon scattering and randomly sampled four-phonon processes, after a fit of force constants to given forces (8 atoms, 1,445 three-phonon q-points): 4.3 min on 16 vCPUs (AMD EPYC).", "Together these used 4.1 vCPU-hours."]}}